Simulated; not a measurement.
{"formula": "ZnSc2O4", "space_group": "Fd-3m", "property": "electric field gradients and quadrupole couplings", "method": {"name": "r²SCAN", "program": "dft", "known_error": "In our tests on 74 crystals, 83 quadrupole couplings of various elements lay typically 10% from the measured ones, and within 25% four times in five, though small ones can be far off."}, "notes": ["The gradients are for atoms at rest. Vzz is the tensor's principal value of largest size. A coupling is the size of eQVzz/h, for the isotope's tabulated quadrupole moment Q (Stone, IAEA, INDC(NDS)-0833, 2021).", "The remaining notes are on the crystal's structure and ground state.", "The gap in r²SCAN is typically 20 to 30% too narrow, by our tests."], "structure": {"origin_choice": 2, "cell": {"a": 8.727}, "sites": [["Zn", "8a", 0.125, 0.125, 0.125], ["Sc", "16d", 0.5, 0.5, 0.5], ["O", "32e", 0.2587, 0.2587, 0.2587]], "relaxed_in": "r²SCAN", "starting_structure": "a calculated one from the Open Quantum Materials Database"}, "values": {"sites": {"Zn": {"Vzz_1e21_V_per_m2": 0.0}, "Sc": {"Vzz_1e21_V_per_m2": -0.73, "asymmetry": 0.0, "Vzz_axis": "along ⟨111⟩", "isotope": "45Sc", "quadrupole_coupling_size_MHz": 3.9, "highest_NQR_line_MHz": 0.836}, "O": {"Vzz_1e21_V_per_m2": 4.42, "asymmetry": 0.0, "isotope": "17O", "quadrupole_coupling_size_MHz": 2.73, "highest_NQR_line_MHz": 0.82}}}, "ground_state": {"method": "r²SCAN", "program": "dft", "energy_above_hull_meV_per_atom": 41, "magnetic_order": "none"}, "notes_on_the_results": {"notes": ["Among the atoms of Sc, Vzz lies along 4 different directions."]}, "run_times": {"this_property": ["r²SCAN single point with electric field gradients (14 atoms, 6×6×6 k-mesh): 6 s on 4 vCPUs (AMD EPYC)."]}}